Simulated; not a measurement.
{"formula": "Ag5Au12Ga2", "space_group": "C2/m", "property": "plasma frequency and Fermi velocity", "method": {"name": "r²SCAN", "program": "The DFT code and BoltzTraP2 26.3.1", "known_error": "In our tests on 28 metals, its plasma frequencies missed the measured ones by 13% in the median and were mostly too high, most of all in the magnets Fe and FeSn, at 1.7 and 2.6 times the measured."}, "notes": ["BoltzTraP2 interpolated the bands from 10890 irreducible k-points. The sums over the Fermi surface are at 300 K, without spin–orbit coupling. The plasma frequency is Drude's, unscreened. All electrons are taken to have one mean free path λ, which isn't calculated. Correlations that make electrons heavier are left out."], "structure": {"cell": {"a": 13.368, "b": 9.151, "c": 5.523, "beta": 97.01}, "sites": [["Ag", "2a", 0, 0, 0], ["Ag", "4i", 0.2237, 0, 0.0385], ["Ag", "4i", 0.3143, 0, 0.586], ["Au", "4i", 0.103, 0, 0.4729], ["Au", "4i", 0.4549, 0, 0.2322], ["Au", "8j", 0.0998, 0.2656, 0.1283], ["Au", "8j", 0.1916, 0.2484, 0.708], ["Ga", "4h", 0, 0.2538, 0.5]], "relaxed_in": "r²SCAN", "starting_structure": "a calculated one from the Alexandria database"}, "values": {"plasma_frequency_eV": 5.66, "rms_fermi_velocity_1e5_m_per_s": 9.48, "resistivity_times_mean_free_path_1e-16_ohm_m2": 15.6, "lowest_plasma_frequency_eV": 4.9, "highest_plasma_frequency_eV": 6.54, "resistivity_times_mean_free_path_along_best_axis_1e-16_ohm_m2": 12.1, "resistivity_times_mean_free_path_along_worst_axis_1e-16_ohm_m2": 20.1}, "ground_state": {"method": "r²SCAN", "program": "dft", "energy_above_hull_meV_per_atom": 34, "magnetic_order": "none"}, "notes_on_the_results": {"notes": ["The plasma frequency is 6.54 eV along b, 5.41 at 6° from the normal to the ab plane and 4.90 at 6° from a, with a root mean square of 5.66. On their own k-mesh, these sums have 0.24 states per eV and atom at the Fermi level.", "The resistivity times λ is 12.1 × 10⁻¹⁶ Ω m² along b, 16.7 at 11° from the normal to the ab plane and 20.1 at 11° from a, with a harmonic mean of 15.6."]}, "run_times": {"this_property": ["r²SCAN single point with band energies, 43 runs (19 atoms, 147 k-points): from 26 s (bands at 251 k-points) to 3.8 min (bands at 473 k-points) on 16 vCPUs, summing to 78 min.", "BoltzTraP2, band interpolation and Boltzmann transport, 4 runs (19 atoms, 8 bands): from 4 s (70 irreducible k-points) to 14 s (1,370 irreducible k-points) on 4 vCPUs (AMD EPYC), summing to 32 s.", "BoltzTraP2, band interpolation and Boltzmann transport, 2 runs (19 atoms, 8 bands): 42 s (3,872 irreducible k-points) and 5.7 min (10,890 irreducible k-points) on 32 vCPUs (AMD EPYC).", "Together these used 24 vCPU-hours."]}}